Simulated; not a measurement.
{"formula": "Cu2NiO4", "space_group": "C2/c", "property": "surface energy and band edges", "of": {"face": "(0 2 1)", "termination": "half a plane of O, with half a plane of Cu at 0.17 Å, half a plane of O at 0.33 Å and O at 0.50 Å beneath it as cut"}, "method": {"name": "r²SCAN+U (U = 2.4 eV on Ni) on a slab", "program": "dft", "known_error": "Magnets with a gap are untested, and on ten faces of other crystals ionisation energies were on average 0.8 eV too low in r²SCAN and 0.4 eV off in HSE06, and up to 1.7 and 1.1 too low. No slab in those tests had a U."}, "notes": ["The slab was started in the crystal's magnetic order, and no other was tried at the face.", "The band edges are the crystal's own, and leave out the face's states in the gap.", "The moments are sizes, for each element's outermost atoms, however deep those lie. Each is within a sphere whose radius is about 0.4 of its atom's shortest bond, so a change in that bond at the face changes the value by that alone.", "The cut isn't flat, but goes round some atoms.", "The cut breaks 8.9 Cu–O (1.81 to 1.87 Å) and 8.9 Ni–O (2.08 to 2.09 Å) bonds per nm², for the two new faces together.", "With a U, the d or f electrons at a face may have several states, and no other was sought.", "The slab is bare and stoichiometric. A learned potential (PET-OMat) chose its cut and starting positions, from which r²SCAN+U relaxed it, with its middle held. A reconstruction may have been missed.", "The remaining notes are on the crystal's structure and ground state.", "r²SCAN binds monovalent Cu in oxides too weakly against divalent Cu and the metal, by about 0.1 eV for each Cu atom in our test against measurement. So it makes Cu₂O unstable against CuO and Cu, though the real one is stable.", "In our tests on oxides of divalent Mn or Ni, the gap in r²SCAN with a U was mostly too narrow, by up to 1.8 eV.", "r²SCAN+U can choose the wrong magnetic order, or give one to a crystal that really has none."], "caution": "Some of these results are doubtful; see the notes after them.", "values": {"surface_energy_J_per_m2": 1.04, "ionisation_energy_eV": 6.91, "electron_affinity_eV": 6.33, "gap_at_face_eV": 0.19, "filled_surface_states_above_valence_top_eV": 0.39, "tensile_surface_stress_averaged_over_directions_N_per_m": 1.1, "outer_atoms_move_out_from_slab_middle_A": {"O": -0.08}, "moment_within_spheres_of_topmost_atoms_μB": {"Ni": 1.59}, "their_moment_within_spheres_in_the_crystal_μB": {"Ni": 1.68}}, "structure": {"cell": {"a": 7.344, "b": 9.602, "c": 5.285, "beta": 133.24}, "sites": [["Cu", "4a", 0, 0, 0], ["Cu", "4c", 0.25, 0.25, 0], ["Ni", "4e", 0, 0.4186, 0.25], ["O", "8f", 0.1776, 0.1617, 0.6366], ["O", "8f", 0.2001, 0.4166, 0.7782]], "relaxed_in": "r²SCAN+U (U = 2.4 eV on Ni)", "starting_structure": "a calculated one from the Materials Project", "slab": {"atoms": 168, "thickness_A": 18.0, "surface_cell": {"a": 9.54, "b": 9.62, "gamma": 79.9}}}, "ground_state": {"method": "r²SCAN+U", "program": "dft", "energy_above_hull_meV_per_atom": 75, "magnetic_order": "antiferromagnetic"}, "notes_on_the_results": {"notes": ["Relaxing forms new O–O bonds of 1.37 Å.", "It moves Cu atoms by up to 1.2 Å, so the values are of a face that has rearranged, and may no longer end as it was cut.", "HSE06 wasn't run on this slab, and so gives no band edges, but it gives the crystal a gap of 1.57 eV."]}, "run_times": {"this_property": ["The learned potential PET-OMat, first guess at the structure, which DFT may not use (28 atoms): 9 s on 4 vCPUs (Intel Xeon).", "The learned potential PET-OMat, screening and relaxations of candidate slabs, 6 runs: from 10 s (at most 96 atoms) to 8.0 min (at most 175 atoms, 6 faces) on 16 vCPUs, summing to 17 min.", "r²SCAN+U relaxation in a fixed cell (84 atoms, 15 k-points, spin-polarised, cell with vacuum, 6 steps): 6.5 min on 16 vCPUs (AMD EPYC).", "r²SCAN+U single point (84 atoms, 18 k-points, spin-polarised, cell with vacuum): 3.9 min on 16 vCPUs (AMD EPYC).", "r²SCAN+U single point (28 atoms, 126 k-points, spin-polarised): 1.9 min on 4 vCPUs (Intel Xeon 6975P-C).", "r²SCAN+U relaxation in a fixed cell, 4 runs (spin-polarised, cell with vacuum): from 8.7 min (112 atoms, 9 k-points, 7 steps) to 16 min (168 atoms, 9 k-points, 6 steps) on 16 vCPUs (AMD EPYC), summing to 51 min.", "r²SCAN+U relaxation in a fixed cell, 2 runs (224 atoms, spin-polarised, cell with vacuum): 19 min (6 k-points, 7 steps) and 28 min (12 k-points, 6 steps) on 32 vCPUs (Intel Xeon).", "r²SCAN+U single point, 7 runs (spin-polarised): from 49 s (28 atoms, 135 k-points) to 11 min (140 atoms, 9 k-points, cell with vacuum) on 16 vCPUs (AMD EPYC), summing to 42 min.", "r²SCAN+U single point (28 atoms, 108 k-points, spin-polarised): 1.7 min on 4 vCPUs (Intel Xeon 6975P-C).", "r²SCAN+U single point (224 atoms, 30 k-points, spin-polarised, cell with vacuum): 38 min on 32 vCPUs (Intel Xeon).", "r²SCAN+U single point with band energies, 4 runs (spin-polarised): from 22 s (28 atoms, 32 k-points, bands at 1 k-point) to 18 min (168 atoms, 9 k-points, bands at 14 k-points, cell with vacuum) on 16 vCPUs (AMD EPYC), summing to 35 min.", "r²SCAN+U single point with band energies (224 atoms, 30 k-points, bands at 14 k-points, spin-polarised, cell with vacuum): 71 min on 32 vCPUs (Intel Xeon).", "HSE06 single point with band energies (28 atoms, 32 k-points, bands at 3 k-points, spin-polarised): 1.9 min on 16 vCPUs (AMD EPYC).", "HSE06 single point (84 atoms, 8 k-points, spin-polarised, cell with vacuum): 28 min on 16 vCPUs (AMD EPYC).", "Together these used 133 vCPU-hours.", "These runs were for 3 cuts of its faces together."]}}